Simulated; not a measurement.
{"formula": "Fe5ZnAl6", "space_group": "Cmmm", "property": "relaxed structure and formation energy", "method": {"name": "r²SCAN", "program": "dft", "known_error": "On magnetic metals in our tests, it missed measured formation enthalpies by 0.08 eV per atom and volumes by 2% on average. Its competing phases and elements may have used any of our builds. Put on one zero, their energies agreed within 0.13 meV per atom in nine of ten, but about one magnetic run in fifty ended in another state."}, "notes": ["A learned potential took the relaxation's first steps, and DFT finished it. No distortion of lower symmetry was looked for, except any that an order of spins or orbitals brings, so the crystal may be unstable against one.", "The hull is built from a list of measured and predicted phases of these elements, in the same method. Most of those were relaxed by a learned potential and then loosely by DFT, which in a few left the potential's cell as it was.", "In our tests the cohesive energies of 22 transition metals missed by 0.4 eV per atom on average, and a compound carries its elements' errors in proportion.", "The states at the Fermi level are averaged over about 0.1 eV.", "A label such as Fe1 counts that element's sites, in the structure's order.", "The formation energy is relative to ferromagnetic bcc Fe, hcp Zn and fcc Al.", "Our list of phases has no other structure of this formula, so none was compared.", "r²SCAN puts the magnetic metals Cr, Fe and Co too low in energy beside many of their compounds, so one that has been made can seem unstable, most of all where that element is among its competing phases. In our tests, the formation energies of CoSb, Co₂P, Zr₂Co, HfCo₂, FeGe, FeSi and Cr₃Si lay about 0.1 to 0.2 eV per atom above measured ones, but those of Pt's alloys with Cr or Fe (CrPt₃, FePt, FePt₃ and Fe₃Pt) lay about as far below.", "r²SCAN can give a metal moments that are too large, or that the real one lacks, and can choose the wrong order."], "caution": "Some of these results are doubtful; see the notes after them.", "structure": {"cell": {"a": 3.727, "b": 11.262, "c": 7.398}, "sites": [["Fe", "2a", 0, 0, 0], ["Fe", "4i", 0, 0.3316, 0], ["Fe", "4j", 0, 0.3391, 0.5], ["Zn", "2d", 0, 0, 0.5], ["Al", "4l", 0, 0.5, 0.2405], ["Al", "8n", 0, 0.1687, 0.2517]], "relaxed_in": "r²SCAN", "before_relaxation": {"source": "a calculated one from the Alexandria database", "space_group": "Cmmm", "cell": {"a": 4.071, "b": 12.216, "c": 5.896}, "sites": [["Fe", "2a", 0, 0, 0], ["Fe", "4i", 0, 0.3376, 0], ["Fe", "4j", 0, 0.34, 0.5], ["Zn", "2d", 0, 0, 0.5], ["Al", "4l", 0, 0.5, 0.2321], ["Al", "8n", 0, 0.1745, 0.2425]]}}, "values": {"formation_energy_eV_per_atom": -0.184, "energy_above_hull_meV_per_atom": 43, "cohesive_energy_eV_per_atom": 4.05, "band_gap_eV": 0.0, "states_at_fermi_level_per_eV_per_atom": 0.34, "unenhanced_sommerfeld_coefficient_mJ_per_K2_per_mol_of_atoms": 0.81, "density_g_per_cm3": 5.42, "volume_Å3_per_atom": 12.94, "magnetic_order": "ferrimagnetic", "kind_of_order_is_decided_in_this_method": true, "net_moment_μB_per_formula_unit": 3.15, "dimensions_of_bonding": 3, "is_polar": false, "nearest_neighbours_Å": {"Fe–Al": 2.58, "Fe–Zn": 2.6, "Al–Al": 2.61}, "neighbours": {"Fe1": "8 Al (4 at 2.58 and 4 at 2.66 Å) and 4 Fe at 2.66 Å [cuboctahedron]", "Fe2": "8 Al (2 at 2.60, 2 at 2.61 and 4 at 2.63 Å) and 4 Fe (2 at 2.62 and 2 at 2.66 Å) [cuboctahedron]", "Fe3": "2 Zn at 2.60 Å, 8 Al (4 at 2.62, 2 at 2.64 and 2 at 2.66 Å) and 2 Fe at 2.74 Å [cuboctahedron]", "Zn": "4 Fe at 2.60 Å and 8 Al (4 at 2.64 and 4 at 2.68 Å) [cuboctahedron]", "Al1": "6 Fe (2 at 2.58, 2 at 2.60 and 2 at 2.64 Å), 4 Al at 2.66 Å and 2 Zn at 2.68 Å [cuboctahedron]", "Al2": "4 Al (2 at 2.61 and 2 at 2.66 Å), 7 Fe at 2.61 to 2.66 Å and 1 Zn at 2.64 Å [cuboctahedron]"}, "shortest_distances_of_other_pairs_Å": {"Zn–Zn": 3.73}, "lowest_mixture_of_other_formulas": [{"formula": "Fe3Al4", "space_group": "C2/m", "share_of_atoms": 0.817, "formation_energy_eV_per_atom": -0.251, "structure_is_by_analogy": true}, {"formula": "Fe2Al", "space_group": "P-3m1", "share_of_atoms": 0.1, "formation_energy_eV_per_atom": -0.227, "structure_is_from": "Alexandria"}, {"formula": "Zn", "share_of_atoms": 0.083}], "energy_above_that_mixture_meV_per_atom": 43}, "notes_on_the_results": {"notes": ["The crystal's relaxation moved far from the starting structure.", "Against the structure on which the magnetic orders were first compared, the lowest one's relaxation strains the crystal by up to 2.8% and shifts atoms by up to 0.07 Å."]}, "run_times": {"relaxation_and_ground_state": ["The learned potential PET-OMat, first guess at the structure, which DFT may not use (12 atoms): 12 s on 4 vCPUs (Intel Xeon).", "r²SCAN single point, 2 runs (12 atoms, spin-polarised): 70 s (192 k-points, light settings) and 2.9 min (72 k-points) on 4 vCPUs (AMD EPYC).", "r²SCAN relaxation, 18 runs (spin-polarised): from 11 s (12 atoms, 240 k-points, 2 steps) to 77 s (24 atoms, 288 k-points, 7 steps) on 16 vCPUs (AMD EPYC), summing to 8.8 min.", "r²SCAN single point, 29 runs (12 atoms, light settings): from 10 s (192 k-points) to 35 s (216 k-points, spin-polarised) on 4 vCPUs (AMD EPYC), summing to 10 min.", "r²SCAN single point, 26 runs (spin-polarised): from 8 s (24 atoms, 96 k-points, light settings) to 30 s (24 atoms, 288 k-points) on 16 vCPUs (AMD EPYC), summing to 6.2 min.", "r²SCAN single point with band energies (12 atoms, 600 k-points, bands at 235 k-points, spin-polarised): 23 s on 16 vCPUs (AMD EPYC).", "Together these used 5.1 vCPU-hours."]}}